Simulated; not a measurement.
{"formula": "Tl2Sn3Te4", "space_group": "C2/m", "property": "optical response and colour of a metal", "method": {"name": "r²SCAN+rVV10", "program": "dft", "known_error": "In our tests on 21 metals, its reflectance near 633 nm missed the measured one by 4 percentage points in the median, but by 19 to 28 in copper, TiN and AuAl₂, and in an earlier test by 38 in VN."}, "notes": ["The spectrum is that of independent particles, without local fields or spin–orbit coupling. The free electrons' damping isn't calculated, but taken as 0.1 eV. The transitions between bands are smeared by 0.1 eV, and their lifetimes, which would smooth peaks and dips, are left out.", "A reflectance is a flat surface's at normal incidence, and the colour is that of its mirror reflection in daylight. They and ε are means over polarisations. The film is free-standing and has that mean ε, and the sunlight is AM1.5G. The sphere is far smaller than the wavelength, and a value for a range is a mean over photon energy."], "caution": "The crystal's structure or ground state is in some doubt; see the notes after the results.", "values": {"unscreened_plasma_energy_of_free_electrons_eV": null, "polarisation_of_plasmon_and_onset": "none, as they are those of the mean ε", "lowest_plasmon_eV": null, "interband_onset_eV": 0.71, "reflectance_percent": {"450 nm": 63, "550 nm": 59, "633 nm": 60, "650 nm": 59}, "permittivity_at_633_nm": {"ε1": 15, "ε2": 38}, "interband_ε2": {"0.5 eV": 0.02, "0.75 eV": 1.6, "1 eV": 15, "1.25 eV": 23, "1.5 eV": 22, "2 eV": 38, "3 eV": 19, "5 eV": 3.8}, "colour_CIELAB": {"L*": 82, "a*": 1, "b*": -2, "C*": 3}, "sunlight_absorbed_by_an_opaque_piece_percent": 44, "daylight_through_a_10_nm_film_percent": 12, "width_of_hyperbolic_range_eV": 0.0, "absorption_of_a_small_sphere_in_water_um2_per_um3": {"400 to 700 nm": 8.6, "700 to 1350 nm": 1.9}, "mean_interband_ε2_from_800_to_2500_nm": 13}, "structure": {"cell": {"a": 14.443, "b": 4.523, "c": 10.586, "beta": 117.08}, "sites": [["Tl", "4i", 0.4158, 0, 0.5799], ["Sn", "2a", 0, 0, 0], ["Sn", "4i", 0.2121, 0, 0.7939], ["Te", "4i", 0.1834, 0, 0.3027], ["Te", "4i", 0.3842, 0, 0.0806]], "relaxed_in": "r²SCAN+rVV10", "starting_structure": "a calculated one from the Alexandria database"}, "ground_state": {"method": "r²SCAN+rVV10", "program": "dft", "energy_above_hull_meV_per_atom": 42, "magnetic_order": "none"}, "notes_on_the_results": {"notes": ["In this method it is a semimetal, whose few free carriers depend on how the Fermi level is smeared. Their plasma energy comes out about 0.2 eV (0.3 at 57° from c, 0.2 at 30° from a and 0.2 along b), which is too rough to count as a value, and the plasmon gets none either.", "Up to 8 eV, the mean ε₂ of the transitions between bands has local peaks of 38 at 2.0 eV and 4.5 at 6.8 eV. It first reaches 1 at 0.71 eV.", "At 633 nm, depending on the polarisation, the reflectance runs from 55 to 64%, a contrast of 10 points by the unrounded values.", "The absorption of a small sphere of it in water has no strong, clear peak between 0.5 and 5 eV, but rises to 144 μm² per μm³ by 5 eV. The sphere's plasmon needs ε₁ near −3.5 and a small ε₂.", "From 2.11 eV to 3.09 eV, ε₁ is negative for one polarisation and positive for another, and that is the widest of several such stretches. But to count as hyperbolic it has to be larger in size than ε₂ in both, and no such range is 0.05 eV wide. Within that stretch it comes nearest at 2.55 eV, where ε is −6.6 + 32i at 17° from a and 4.8 + 24i at 44° from c.", "The remaining notes are on the crystal's structure and ground state.", "The ground state's bands, in r²SCAN+rVV10, touch or overlap only slightly, and that functional can close a real gap."]}, "run_times": {"this_property": ["r²SCAN+rVV10 single point with independent-particle optics (9 atoms, 240 k-points, 149 bands, k·p interpolation between the k-points): 52 s on 16 vCPUs (Intel Xeon)."]}}